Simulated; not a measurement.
{"formula": "Ac2AuO2", "space_group": "I4/mmm", "property": "optical response and colour of a metal", "method": {"name": "r²SCAN", "program": "dft", "known_error": "In our tests on 21 metals, its reflectance near 633 nm missed the measured one by 4 percentage points in the median, but by 19 to 28 in copper, TiN and AuAl₂, and in an earlier test by 38 in VN."}, "notes": ["The spectrum is that of independent particles, without local fields or spin–orbit coupling. The free electrons' damping isn't calculated, but taken as 0.1 eV. The transitions between bands are smeared by 0.1 eV, and their lifetimes, which would smooth peaks and dips, are left out.", "A reflectance is a flat surface's at normal incidence, and the colour is that of its mirror reflection in daylight. They and ε are means over polarisations. The film is free-standing and has that mean ε, and the sunlight is AM1.5G. The sphere is far smaller than the wavelength, and a value for a range is a mean over photon energy. The dip is the lowest clear local minimum from 390 to 750 nm, and its place is only rough.", "r²SCAN puts the filled d bands of Au too high, so any transitions from them begin too low, in a true metal by some tenths of an eV.", "The lowest plasmon is taken as the first energy at which ε₁ rises through zero with an ε₂ under 2, or under 5 if that zero is sharp. The strongest peak of energy loss can lie far higher."], "values": {"unscreened_plasma_energy_of_free_electrons_eV": 3.27, "least_unscreened_plasma_energy_over_polarisations_eV": 1.27, "polarisation_of_plasmon_and_onset": "across c", "lowest_plasmon_eV": 1.75, "interband_onset_eV": null, "width_of_clear_window_above_plasmon_eV": 0.73, "reflectance_percent": {"450 nm": 18, "550 nm": 12, "633 nm": 6, "650 nm": 6}, "permittivity_at_633_nm": {"ε1": 2.8, "ε2": 0.28}, "dip_in_reflectance": {"wavelength_nm": 660, "reflectance_percent": 5}, "interband_ε2": {"0.5 eV": 2.8, "0.75 eV": 2.3, "1 eV": 1.9, "1.25 eV": 1.7, "1.5 eV": 1.0, "2 eV": 0.11, "3 eV": 0.75, "5 eV": 5.3}, "colour_CIELAB": {"L*": 41, "a*": -9, "b*": -14, "C*": 17}, "sunlight_absorbed_by_an_opaque_piece_percent": 66, "daylight_through_a_10_nm_film_percent": 93, "width_of_hyperbolic_range_eV": 1.11, "absorption_of_a_small_sphere_in_water_um2_per_um3": {"400 to 700 nm": 3.7, "700 to 1350 nm": 24}, "mean_interband_ε2_from_800_to_2500_nm": 1.9}, "structure": {"cell": {"a": 4.198, "c": 13.362}, "sites": [["Au", "2a", 0, 0, 0], ["Ac", "4e", 0, 0, 0.3467], ["O", "4d", 0, 0.5, 0.25]], "relaxed_in": "r²SCAN", "starting_structure": "a calculated one from the Alexandria database"}, "ground_state": {"method": "r²SCAN", "program": "dft", "energy_above_hull_meV_per_atom": 0, "magnetic_order": "none"}, "notes_on_the_results": {"notes": ["The free electrons' plasma energy is 3.27 eV (3.9 across c and 1.3 along c). The plasmon is given for light polarised across c, where the crystal conducts best. With the transitions between bands, the lowest plasmon lies at 1.75 eV, where that polarisation's ε₁ rises through zero and ε₂, with the free electrons' part, is 0.57. By axis, the lowest plasmons are: 1.75 eV across c and 5.88 eV (a zero at 0.44 eV is too damped) along c.", "Up to 8 eV, the mean ε₂ of the transitions between bands has local peaks of 2.1 at 2.7 eV, 8.2 at 4.5 eV and 6.4 at 5.3 eV. For light polarised across c, the ε₂ of the transitions between bands is already over 1 at 0.3 eV, the lowest energy that is looked at, so no onset is given. But it falls under 1 higher up. Counting only energies below 5 eV, it stays there longest from 1.42 eV, and that stretch ends at 2.47 eV. It stays under 1 from the plasmon up to 2.47 eV, which is a clear window of 0.73 eV.", "At 633 nm, by axis, ε is 1.6 + 0.32i across c and 5.3 + 0.19i along c. Depending on the polarisation, it reflects 2% across c and 16% along c, a contrast of 14 points.", "Between 0.5 and 5 eV, a small sphere of it in water absorbs with its most prominent peak at 1.42 eV, where its cross-section for each volume is 65 μm² per μm³ and ε is −3.2 + 1.5i for the polarisation that absorbs most. The sphere's plasmon needs ε₁ near −3.5 and a small ε₂.", "From 0.54 eV to 1.65 eV the crystal is hyperbolic: ε₁ is negative for one polarisation and positive for another, and in both larger in size than ε₂. The loss matters least at 1.03 eV, where ε is −9.6 + 3.4i across c and 4.6 + 1.6i along c. Its lower end is set by the positive ε₁, and just beyond it ε is 2.4 + 2.4i along c. Its upper end is set by the negative ε₁, and just beyond it ε is −0.73 + 0.74i across c."]}, "run_times": {"this_property": ["r²SCAN single point with independent-particle optics (5 atoms, 512 k-points, 58 empty bands, k·p interpolation between the k-points): 20 min on 4 vCPUs (Intel Xeon)."]}}